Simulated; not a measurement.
{"formula": "La4Ag5Sb7", "space_group": "I-42m", "property": "relaxed structure and formation energy", "method": {"name": "r²SCAN+rVV10", "program": "dft"}, "notes": ["A learned potential took the relaxation's first steps, and DFT finished it. No distortion of lower symmetry was looked for, except any that an order of spins or orbitals brings, so the crystal may be unstable against one.", "The values with spin–orbit coupling rest on a further run, with no atom moved. All the others leave it out.", "The hull is built from a list of measured and predicted phases of these elements, in the same method. Most of those were relaxed by a learned potential and then loosely by DFT, which in a few left the potential's cell as it was.", "In our tests the cohesive energies of 22 transition metals missed by 0.4 eV per atom on average, and a compound carries its elements' errors in proportion.", "The states at the Fermi level are averaged over about 0.1 eV.", "A label such as Ag1 counts that element's sites, in the structure's order.", "The formation energy is relative to double hcp La, fcc Ag and rhombohedral Sb.", "Our list of phases has no other structure of this formula, so none was compared."], "structure": {"cell": {"a": 6.179, "c": 21.835}, "sites": [["La", "8i", 0.2433, 0.2433, 0.3815], ["Ag", "2a", 0, 0, 0], ["Ag", "4d", 0, 0.5, 0.25], ["Ag", "4e", 0, 0, 0.2515], ["Sb", "2b", 0, 0, 0.5], ["Sb", "4c", 0, 0.5, 0], ["Sb", "8i", 0.245, 0.245, 0.1649]], "relaxed_in": "r²SCAN+rVV10", "before_relaxation": {"source": "a calculated one from the Alexandria database", "space_group": "I-42m", "cell": {"a": 6.239, "c": 21.806}, "sites": [["La", "8i", 0.2447, 0.2447, 0.3801], ["Ag", "2a", 0, 0, 0], ["Ag", "4d", 0, 0.5, 0.25], ["Ag", "4e", 0, 0, 0.2511], ["Sb", "2b", 0, 0, 0.5], ["Sb", "4c", 0, 0.5, 0], ["Sb", "8i", 0.2458, 0.2458, 0.163]]}}, "values": {"formation_energy_eV_per_atom": -0.791, "energy_above_hull_meV_per_atom": 44, "cohesive_energy_eV_per_atom": 4.06, "band_gap_eV": 0.0, "states_at_fermi_level_per_eV_per_atom": 0.16, "unenhanced_sommerfeld_coefficient_mJ_per_K2_per_mol_of_atoms": 0.38, "density_g_per_cm3": 7.76, "volume_Å3_per_atom": 26.05, "magnetic_order": "none", "formation_energy_with_spin_orbit_eV_per_atom": -0.794, "band_gap_with_spin_orbit_eV": 0.0, "states_at_fermi_level_with_spin_orbit_per_eV_per_atom": 0.18, "dimensions_of_bonding": 3, "is_polar": false, "nearest_neighbours_Å": {"Ag–Sb": 2.86, "Sb–Sb": 3.09, "La–Sb": 3.24}, "neighbours": {"La": "7 Sb at 3.24 to 3.39 Å and 5 Ag at 3.42 to 3.67 Å [distorted cuboctahedron]", "Ag1": "4 Sb at 3.09 Å and 4 La at 3.42 Å", "Ag2 and Ag3": "4 Sb at 2.86 to 2.88 Å, 4 Ag at 3.09 Å and 4 La at 3.55 to 3.67 Å", "Sb1": "4 Sb at 3.09 Å and 4 La at 3.35 Å", "Sb2": "2 Ag at 3.09 Å, 2 Sb at 3.09 Å and 4 La at 3.39 Å", "Sb3": "4 Ag (1 at 2.86, 2 at 2.87 and 1 at 2.88 Å) and 4 La (2 at 3.24 and 2 at 3.26 Å)"}, "lowest_mixture_of_other_formulas": [{"formula": "LaAgSb2", "space_group": "P4/nmm", "share_of_atoms": 0.75, "formation_energy_eV_per_atom": -0.86, "structure_is_from": "the Materials Project"}, {"formula": "LaSb", "space_group": "Fm-3m", "share_of_atoms": 0.125, "formation_energy_eV_per_atom": -1.52, "structure_is_from": "the Materials Project"}, {"formula": "Ag", "share_of_atoms": 0.125}], "energy_above_that_mixture_meV_per_atom": 44}, "notes_on_the_results": {"notes": ["The relaxed crystal is itself among the listed phases, one from Alexandria.", "No lower state came from starting with parallel spins.", "Its electrons could fill whole bands, but these overlap the next by at least 0.79 eV."], "on_the_method": {"known_error": "On compounds with a large volume per atom in our tests, it missed measured formation enthalpies by 0.06 eV per atom and volumes by 1.7% on average. Its competing phases and elements may have used any of our builds. Put on one zero, their energies agreed within 0.13 meV per atom in nine of ten, but about one magnetic run in fifty ended in another state."}}, "run_times": {"relaxation_and_ground_state": ["The learned potential PET-MAD, first guess at the structure, which DFT may not use (16 atoms): 11 s on 4 vCPUs (AMD EPYC).", "r²SCAN+rVV10 single point, 2 runs (16 atoms): 14 s (72 k-points, light settings) and 40 s (32 k-points, spin-polarised) on 4 vCPUs (AMD EPYC).", "r²SCAN+rVV10 single point, 3 runs (16 atoms): from 12 s (72 k-points, spin-polarised, light settings) to 15 s (243 k-points) on 16 vCPUs (AMD EPYC), summing to 40 s.", "r²SCAN+rVV10 relaxation (16 atoms, 100 k-points, 5 steps): 21 s on 16 vCPUs (AMD EPYC).", "r²SCAN+rVV10 single point with band energies (16 atoms, 147 k-points, bands at 60 k-points): 25 s on 16 vCPUs (AMD EPYC).", "r²SCAN+rVV10 single point with density of states (16 atoms, 75 k-points, 600-point k-mesh for the density of states): 21 s on 16 vCPUs (AMD EPYC).", "r²SCAN+rVV10+SOC single point with density of states (16 atoms, 75 k-points, 600-point k-mesh for the density of states): 68 s on 16 vCPUs (AMD EPYC).", "Together these used 51 vCPU-minutes."]}}